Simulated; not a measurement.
{"formula": "InAsO4", "space_group": "I4_1/a", "property": "elastic stiffness", "method": {"name": "r²SCAN, from the stresses under strains of about 1% with the atoms relaxed, at 0 K", "program": "dft", "known_error": "In our tests of r²SCAN on semiconductors and insulators without moments, the bulk modulus was typically 6% from the measured one (167 crystals), and the shear modulus 4%, mostly too high (57)."}, "notes": ["The constants are the independent ones, in Voigt's notation, with x along a and y in the plane of a and b.", "The first three moduli are a polycrystal's, as Hill's means of Reuss's and Voigt's bounds, and they give the sound speeds and the Debye temperature. The hydrostatic bulk modulus is a single crystal's, in the limit of zero pressure. The minimum conductivity is Cahill's estimate of what vibrations alone would carry in the same solid fully disordered, at high temperature, and isn't the crystal's.", "An elastically stable crystal can still have unstable vibrations.", "The remaining notes are on the crystal's structure and ground state.", "The gap of an oxide of Zn, Cd, In or tetravalent Sn in r²SCAN is often half the real one."], "values": {"bulk_modulus_GPa": 162, "shear_modulus_GPa": 57.7, "young_modulus_GPa": 155, "poisson_ratio": 0.34, "elastically_stable": true, "elastic_constants_GPa": {"C11": 314, "C12": 150, "C13": 115, "C33": 169, "C44": 42.7, "C66": 79.1, "C16": 0.9}, "density_g_per_cm3": 6.45, "hydrostatic_bulk_modulus_GPa": 152, "bulk_modulus_bounds_GPa": [152, 173], "shear_modulus_bounds_GPa": [54.6, 60.8], "universal_anisotropy_index": 0.71, "bulk_over_shear_modulus": 2.82, "young_moduli_along_x_y_z_GPa": [215, 215, 112], "linear_compressibilities_along_x_y_z_per_TPa": [1.04, 1.04, 4.51], "longitudinal_sound_speed_km_per_s": 6.09, "transverse_sound_speed_km_per_s": 2.99, "mean_sound_speed_km_per_s": 3.36, "debye_temperature_K": 451, "minimum_lattice_thermal_conductivity_W_per_m_K": 1.4}, "structure": {"origin_choice": 2, "cell": {"a": 4.833, "c": 11.182}, "sites": [["In", "4a", 0, 0.25, 0.125], ["As", "4b", 0, 0.25, 0.625], ["O", "16f", 0.163, 0.0055, 0.2971]], "relaxed_in": "r²SCAN", "starting_structure": "a calculated one from the Alexandria database"}, "ground_state": {"method": "r²SCAN", "program": "dft", "energy_above_hull_meV_per_atom": 22, "magnetic_order": "none"}, "notes_on_the_results": {"notes": ["The remaining notes are on the crystal's structure and ground state.", "The crystal lies 22 meV per atom above another structure of this formula, one from our own calculations in space group Pbcn."]}, "run_times": {"this_property": ["r²SCAN relaxation in a fixed cell for the elastic constants, 4 runs (12 atoms, 144 k-points, 5 steps): 12 to 24 s each on 16 vCPUs (Intel Xeon), summing to 71 s.", "r²SCAN relaxation in a fixed cell for the elastic constants (12 atoms, 144 k-points, 1 step): 18 s on 4 vCPUs (Intel Xeon).", "Together these used 20 vCPU-minutes."]}}